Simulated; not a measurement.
{"formula": "Cs4Cl3F", "space_group": "Cmmm", "property": "effective masses", "method": {"name": "r²SCAN+rVV10 without spin–orbit coupling or phonons, as the bare bands' conductivity masses, averaged over each edge's carriers at 300 K", "program": "The DFT code and BoltzTraP2 26.3.1", "known_error": "We have no test on bands as narrow as its holes', whose masses depend strongly on the functional, and whose real carriers often hop as small polarons, while in our tests the electrons' masses of 12 semiconductors were 8% off HSE06's."}, "notes": ["A carrier's mass is the harmonic mean over directions.", "The distance to the next band is the least at one k-point, among the states within 0.1 eV of the edge.", "The remaining notes are on the crystal's structure and ground state.", "The gap of a halide in r²SCAN+rVV10 is typically 25 to 35% too narrow, by our tests."], "structure": {"cell": {"a": 9.477, "b": 13.373, "c": 4.729}, "sites": [["Cs", "4g", 0.2253, 0, 0], ["Cs", "4j", 0, 0.2299, 0.5], ["Cl", "2c", 0.5, 0, 0.5], ["Cl", "4e", 0.25, 0.25, 0], ["F", "2d", 0, 0, 0.5]], "relaxed_in": "r²SCAN+rVV10", "starting_structure": "a calculated one from the Alexandria database"}, "values": {"electron_mass_mₑ": 0.42, "electron_masses_by_direction_mₑ": {"along c": 0.42, "along a": 0.43, "along b": 0.43}, "electron_density_of_states_mass_mₑ": 0.42, "effective_density_of_conduction_states_at_300_K_per_cm3": 6.8e+18, "conduction_bottom_at": "Γ", "distance_to_the_next_conduction_band_eV": 0.17, "hole_mass_mₑ": 10, "hole_masses_by_direction_mₑ": {"along c": 4.0, "along a": 34, "along b": 46}, "hole_density_of_states_mass_mₑ": 11, "effective_density_of_valence_states_at_300_K_per_cm3": 9e+20, "valence_top_at": "Γ", "distance_to_the_next_valence_band_eV": 0.0}, "ground_state": {"method": "r²SCAN+rVV10", "program": "dft", "energy_above_hull_meV_per_atom": 66, "magnetic_order": "none"}, "notes_on_the_results": {"notes": ["The remaining notes are on the crystal's structure and ground state.", "Another structure of this formula, one from Alexandria in space group P2/c, lies 6 meV per atom below the crystal."]}, "run_times": {"this_property": ["r²SCAN+rVV10 single point with band energies, 3 runs (8 atoms, 32 k-points): from 7 s (bands at 1 k-point) to 21 s (bands at 42 k-points) on 4 vCPUs (Intel Xeon), summing to 38 s.", "r²SCAN+rVV10 single point with band energies, 4 runs (8 atoms, 32 k-points): from 6 s (bands at 223 k-points) to 18 s (bands at 320 k-points) on 16 vCPUs, summing to 40 s.", "BoltzTraP2, band interpolation and Boltzmann transport (8 atoms, 8 bands, 321 irreducible k-points): 14 s on 4 vCPUs (AMD EPYC).", "Together these used 14 vCPU-minutes."]}}